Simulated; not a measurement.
{"formula": "CeVO4", "space_group": "I4_1/amd", "property": "relaxed structure and ground state", "method": {"name": "r²SCAN+D4", "program": "dft", "in_general": "The crystal is relaxed with density functional theory in a plane-wave PAW code, using r²SCAN+D4, with spin. That is r²SCAN, a meta-GGA functional, with the D4 correction for dispersion forces. DFT starts from a learned potential's guess (PET-MAD or PET-OMat) where that lies near the starting structure, and from the starting structure too where the guess goes far. A few collinear magnetic orders are tried wherever a moment survives, and the relaxation keeps the starting symmetry unless such an order lowers it. All this is at 0 K, for perfectly ordered crystals, without zero-point energy, spin–orbit coupling or a Hubbard U. D4 adds an attraction between pairs of atoms, whose strength goes by their elements, their numbers of neighbours and their estimated charges, and a term for triples. For many elements the pairs' strength can change abruptly with the number of neighbours, which put steps of up to 40 meV per atom in the energies of their measured crystals as we scaled the cells. Such steps turned up with Be, Na, Mg, K, Ca, Cr, Mn, Fe, Co, Ni, Rb, Sr, Tc, Ru, Pd, In, Sn, Cs, Ba, Eu, Re, Os, Tl and Pb, though seldom with some of them. Smaller ones, of up to about 7 meV per atom, also turned up with some of the other elements, most often Mo and W.", "caveats": ["The ground state's runs didn't search the filling of the open d or f shell, so a state of lower energy, perhaps with a gap, may have been missed."]}, "notes": ["r²SCAN leaves the 4f electron of trivalent Ce at the Fermi level, which can make an insulator a metal. A partly filled 4f shell has several states in r²SCAN, and a calculation can end in one that is up to 0.1 eV per atom above the lowest."], "structure": {"origin_choice": 2, "cell": {"a": 7.353, "c": 6.485}, "sites": [["Ce", "4a", 0, 0.75, 0.125], ["V", "4b", 0, 0.25, 0.375], ["O", "16h", 0, 0.0711, 0.2059]], "relaxed_in": "r²SCAN+D4", "starting_structure": "a measured one from the Crystallography Open Database", "before_relaxation": {"space_group": "I4_1/amd", "origin_choice": 2, "cell": {"a": 7.383, "c": 6.485}, "sites": [["Ce", "4a", 0, 0.75, 0.125], ["V", "4b", 0, 0.25, 0.375], ["O", "16h", 0, 0.0717, 0.2066]]}}, "values": {"volume_Å3_per_atom": 14.61, "density_g_per_cm3": 4.83, "formation_energy_eV_per_atom": -3.286, "band_gap_eV": 0.0, "magnetic_order": "antiferromagnetic", "net_spin_moment_μB_per_formula_unit": 0.0, "largest_atomic_spin_moment_μB": 0.88}, "measured": ["Measured at an unlisted temperature: a = 7.383 Å and c = 6.485 Å (Zeitschrift für Naturforschung B 45, 598, 1990; COD 7223689). The relaxed volume is 0.8% smaller. In the measured cell, the relaxed fractional coordinates put every atom within 0.01 Å of its measured place."], "notes_on_the_results": {"notes": ["Relaxed CeVO₄: space group I4_1/amd, 12 atoms in the primitive cell, 14.61 Å³ per atom, 4.83 g/cm³", "Neighbours: Ce has 8 O (4 at 2.42 and 4 at 2.52 Å) [distorted CeO₈ triangular dodecahedron]. V has 4 O at 1.71 Å [VO₄ tetrahedron, angles 100 to 114°]. O has 1 V at 1.71 Å and 2 Ce at 2.42 and 2.52 Å. The shortest Ce–V distance is 3.24 Å.", "Formation energy: −3.286 eV per atom, from fcc Ce (space group Fm-3m), bcc V (space group Im-3m) and O₂ molecules.", "Magnetism: antiferromagnetic, with no net moment. Spins are opposed in 3/4 of the Ce–Ce pairs at 4.02 Å. The spins form (101) layers 1.2 to 3.6 Å apart, two up and two down. The moments within atomic spheres, whose radii are about 0.4 of each atom's shortest bond and so grow with it, are Ce ±0.88 μB.", "This is the lowest state found from nine collinear starts. On the structure relaxed from parallel spins, rougher runs with fewer k-points give the states these energies in meV per Ce, by the share of Ce–Ce pairs that are opposed: half at 4.02 Å, −36; all at 4.02 Å, −34; this order (3/4 at 4.02 Å), −33; parallel, 0. With each relaxed and with the full k-points, this state lies 36 meV per Ce below parallel spins. The order that is lowest in the list was relaxed too, and ended clearly higher. The list leaves out further states, from +2.8 up.", "Band gap (r²SCAN+D4): none, or under 0.05 eV, as the valence and conduction bands touch or nearly do. They are at most 0.03 eV apart, and the search goes no further. The density of states at the Fermi level, averaged over about 0.1 eV, is 0.12 per eV per atom."]}, "run_times": {"this_calculation": ["r²SCAN+D4 single point, 10 runs: from 6 s (12 atoms, 5×5×5 k-mesh, light settings) to 2.4 min (24 atoms, 48 k-points, spin-polarised, light settings) on 4 vCPUs (AMD EPYC), summing to 6.3 min.", "r²SCAN+D4 single point, 3 runs (spin-polarised): from 28 s (12 atoms, 8×8×8 k-mesh) to 46 s (24 atoms, 64 k-points, light settings) on 16 vCPUs (AMD EPYC), summing to 1.8 min.", "r²SCAN+D4 single point (24 atoms, 256 k-points, spin-polarised): 7.7 min on 32 vCPUs (Intel Xeon).", "r²SCAN+D4 relaxation, 3 runs (spin-polarised): from 28 s (12 atoms, 6×6×6 k-mesh, 5 steps) to 4.7 min (24 atoms, 108 k-points, 6 steps) on 16 vCPUs (AMD EPYC), summing to 7.3 min.", "r²SCAN+D4 single point with band energies (24 atoms, 256 k-points, bands at 207 k-points, spin-polarised): 11 min on 32 vCPUs (Intel Xeon).", "r²SCAN+D4 single point with band energies (24 atoms, 256 k-points, bands at 25 k-points, spin-polarised): 11 min on 16 vCPUs (Intel Xeon).", "Together these used 16 vCPU-hours."]}}